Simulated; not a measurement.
{"series": "Core levels of the products of the adsorption of the compounds MF3 on bare Co(0001)", "what_changes": "the central atom M", "about": "These values are gathered from the members' own records, and the series may have further members that aren't given here. A pair of members is compared in the methods that have both. The methods disagree on it if two put it in opposite orders, each by more than any stated margin, and it's otherwise too close to tell if one is within that margin. Signs are counted likewise. A percentage is null where the mean size is within the margin. Agreement between methods doesn't show that they're right.", "quantities": [{"quantity": "F 1s binding energy from the Fermi level, in eV", "methods_and_checks": ["Plane-wave PAW DFT in VASP 6.6.1, as the difference of total energies with and without a core hole, corrected on a surface for the hole's periodic images. Each functional takes the same structure, which r²SCAN+rVV10 in our DFT code relaxed, mostly from a learned potential's proposal. Each element's binding energies are tied to one measured line, so the functionals' agreement on their size shows little, and it's their changes between members that test them. The runs have a frozen core, and on our test molecules r²SCAN's 2p shifts of Al, Si, P and S were on average 6 to 7% larger than all-electron PySCF's, by up to 0.6 eV, and some metals' were off by as large a share or more. A small shift whose initial- and final-state parts nearly cancel can be off by a larger one. A member with unlike atoms of an element gives the sort that its note names. Unless the quantity names an element, that atom can be of another element from one member to the next, as the one that binds comes first. Outside metals each face has its own zero, its vacuum level, so a change of binding energy between faces includes that of their potentials, and spectra wouldn't show it as it stands. Members can differ in their site and coverage, and their own records have the known errors."], "members": [{"member": "NF3", "note": "1s of F, bonded to 3 Co of the surface; its sort is unchecked against measurements", "r²SCAN": 683.78, "RPBE": 683.72, "PBEsol": 683.82}, {"member": "ClF3", "note": "1s of F, bonded to 3 Co of the surface; its sort is unchecked against measurements", "r²SCAN": 683.72, "RPBE": 683.73, "PBEsol": 683.84}], "agreement": {"margin": 0.1, "all methods": {"on_each_member's_sign": {"agree": 2, "disagree": 0}, "on_each_pair's_order": {"agree": 0, "disagree": 0, "too_close_to_tell": 1}}, "RPBE against r²SCAN": {"on_each_member's_sign": {"agree": 2, "disagree": 0}, "on_each_pair's_order": {"agree": 0, "disagree": 0, "too_close_to_tell": 1}, "mean_difference": -0.025, "mean_absolute_difference_as_percent_of_the_mean_size": 0.0, "mean_absolute_difference_in_changes_between_members_as_percent_of_their_mean_size": null}, "PBEsol against r²SCAN": {"on_each_member's_sign": {"agree": 2, "disagree": 0}, "on_each_pair's_order": {"agree": 0, "disagree": 0, "too_close_to_tell": 1}, "mean_difference": 0.08, "mean_absolute_difference_as_percent_of_the_mean_size": 0.0, "mean_absolute_difference_in_changes_between_members_as_percent_of_their_mean_size": null}}}, {"quantity": "shift of the named atom's line from the free molecule's, in eV", "methods_and_checks": ["Plane-wave PAW DFT in VASP 6.6.1, as the difference of total energies with and without a core hole, corrected on a surface for the hole's periodic images. Each functional takes the same structure, which r²SCAN+rVV10 in our DFT code relaxed, mostly from a learned potential's proposal. Each element's binding energies are tied to one measured line, so the functionals' agreement on their size shows little, and it's their changes between members that test them. The runs have a frozen core, and on our test molecules r²SCAN's 2p shifts of Al, Si, P and S were on average 6 to 7% larger than all-electron PySCF's, by up to 0.6 eV, and some metals' were off by as large a share or more. A small shift whose initial- and final-state parts nearly cancel can be off by a larger one. A member with unlike atoms of an element gives the sort that its note names. Unless the quantity names an element, that atom can be of another element from one member to the next, as the one that binds comes first. Outside metals each face has its own zero, its vacuum level, so a change of binding energy between faces includes that of their potentials, and spectra wouldn't show it as it stands. Members can differ in their site and coverage, and their own records have the known errors."], "members": [{"member": "NF3", "note": "1s of F, bonded to 3 Co of the surface; counted from free NF3's F bonded to N; its sort is unchecked against measurements", "r²SCAN": -6.0, "RPBE": -6.09, "PBEsol": -5.85}, {"member": "ClF3", "note": "2p3/2 of Cl, bonded to 3 Co of the surface; counted from free ClF3's Cl bonded to 3 F; its sort is unchecked against measurements", "r²SCAN": -9.24, "RPBE": -9.09, "PBEsol": -8.84}], "agreement": {"margin": 0.1, "all methods": {"on_each_member's_sign": {"agree": 2, "disagree": 0}, "on_each_pair's_order": {"agree": 1, "disagree": 0}}, "RPBE against r²SCAN": {"on_each_member's_sign": {"agree": 2, "disagree": 0}, "on_each_pair's_order": {"agree": 1, "disagree": 0}, "mean_difference": 0.03, "mean_absolute_difference_as_percent_of_the_mean_size": 1.6, "mean_absolute_difference_in_changes_between_members_as_percent_of_their_mean_size": 7.4}, "PBEsol against r²SCAN": {"on_each_member's_sign": {"agree": 2, "disagree": 0}, "on_each_pair's_order": {"agree": 1, "disagree": 0}, "mean_difference": 0.275, "mean_absolute_difference_as_percent_of_the_mean_size": 3.6, "mean_absolute_difference_in_changes_between_members_as_percent_of_their_mean_size": 7.7}}}, {"quantity": "shift from the substrate's own line, of a surface atom that the species has changed, in eV", "methods_and_checks": ["Plane-wave PAW DFT in VASP 6.6.1, as the difference of total energies with and without a core hole, corrected on a surface for the hole's periodic images. Each functional takes the same structure, which r²SCAN+rVV10 in our DFT code relaxed, mostly from a learned potential's proposal. Each element's binding energies are tied to one measured line, so the functionals' agreement on their size shows little, and it's their changes between members that test them. The runs have a frozen core, and on our test molecules r²SCAN's 2p shifts of Al, Si, P and S were on average 6 to 7% larger than all-electron PySCF's, by up to 0.6 eV, and some metals' were off by as large a share or more. A small shift whose initial- and final-state parts nearly cancel can be off by a larger one. A member with unlike atoms of an element gives the sort that its note names. Unless the quantity names an element, that atom can be of another element from one member to the next, as the one that binds comes first. Outside metals each face has its own zero, its vacuum level, so a change of binding energy between faces includes that of their potentials, and spectra wouldn't show it as it stands. Members can differ in their site and coverage, and their own records have the known errors."], "members": [{"member": "NF3", "note": "2p3/2 of surface Co bonded to 9 Co, and to N of the species; its own record has a doubt; its sort is unchecked against measurements", "r²SCAN": 0.18, "RPBE": 0.18, "PBEsol": 0.17}, {"member": "ClF3", "note": "2p3/2 of surface Co bonded to 9 Co, and to F of the species; its own record has a doubt; its sort is unchecked against measurements", "r²SCAN": -0.08, "RPBE": -0.16, "PBEsol": -0.17}], "agreement": {"margin": 0.1, "all methods": {"on_each_member's_sign": {"agree": 1, "disagree": 0, "too_close_to_tell": 1}, "on_each_pair's_order": {"agree": 1, "disagree": 0}}, "RPBE against r²SCAN": {"on_each_member's_sign": {"agree": 1, "disagree": 0, "too_close_to_tell": 1}, "on_each_pair's_order": {"agree": 1, "disagree": 0}, "mean_difference": -0.04, "mean_absolute_difference_as_percent_of_the_mean_size": 30.8, "mean_absolute_difference_in_changes_between_members_as_percent_of_their_mean_size": 30.8}, "PBEsol against r²SCAN": {"on_each_member's_sign": {"agree": 1, "disagree": 0, "too_close_to_tell": 1}, "on_each_pair's_order": {"agree": 1, "disagree": 0}, "mean_difference": -0.05, "mean_absolute_difference_as_percent_of_the_mean_size": 38.5, "mean_absolute_difference_in_changes_between_members_as_percent_of_their_mean_size": 30.8}}}]}